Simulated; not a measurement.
{"formula": "YSc2Cu", "space_group": "Pnma", "property": "electric field gradients and quadrupole couplings", "method": {"name": "r²SCAN", "program": "dft", "known_error": "In our tests on 74 crystals, none a known magnet or with a U, 83 quadrupole couplings lay typically 10% from the measured ones, but small ones can be far off, and in four salts with nearly degenerate d orbitals Fe's Mössbauer splittings were mostly 1.6 to 3 times too large."}, "notes": ["The gradients are for atoms at rest. Vzz is the tensor's principal value of largest size. A coupling is the size of eQVzz/h, for the isotope's tabulated quadrupole moment Q (Stone, IAEA, INDC(NDS)-0833, 2021).", "The gradients are those of the magnetic state, whose order, uneven filling of the orbitals or slight distortion can give a site a gradient or an asymmetry that the structure's symmetry forbids. Where it makes a site's atoms differ, the largest is given. An NQR line leaves out the hyperfine field of that order, which would split it.", "The remaining notes are on the crystal's structure and ground state.", "r²SCAN can give a metal moments that are too large, or that the real one lacks, and can choose the wrong order."], "caution": "Some of these results are doubtful; see the notes after them.", "structure": {"cell": {"a": 6.544, "b": 9.554, "c": 5.971}, "sites": [["Y", "4c", 0.0204, 0.25, 0.13], ["Sc", "8d", 0.1806, 0.0568, 0.6804], ["Cu", "4c", 0.404, 0.25, 0.9145]], "relaxed_in": "r²SCAN", "starting_structure": "a calculated one from the Alexandria database"}, "values": {"sites": {"Y": {"Vzz_1e21_V_per_m2": -4.55, "asymmetry": 0.45}, "Sc": {"Vzz_1e21_V_per_m2": 1.92, "asymmetry": 0.43, "isotope": "45Sc", "quadrupole_coupling_size_MHz": 10.2, "highest_NQR_line_MHz": 2.14}, "Cu": {"Vzz_1e21_V_per_m2": 6.01, "asymmetry": 0.15, "Vzz_axis": "at 52° to its shortest bond (to Sc)", "isotope": "63Cu", "quadrupole_coupling_size_MHz": 32.0, "highest_NQR_line_MHz": 16.0}}}, "ground_state": {"method": "r²SCAN", "program": "dft", "energy_above_hull_meV_per_atom": 48, "magnetic_order": "antiferromagnetic"}, "notes_on_the_results": {"notes": ["Among the atoms of Cu, Vzz lies along 2 different directions.", "By Löwdin's projections, Cu's d orbitals hold 9.66 electrons, and dxy + dx²−y² − (dxz + dyz)/2 − dz² is −0.01, with z along the axis of Vzz. These counts move charge from anions to cations, so they compare only between sites with like neighbours, and to about 0.03 electron. A positive imbalance makes Vzz more positive, but uneven p orbitals, which aren't counted, often outweigh it.", "At Y and Sc, a coarser mesh of k-points may change the gradient by up to a quarter, or by 0.04 × 10²¹ V/m² where it is small."]}, "run_times": {"this_property": ["r²SCAN single point with electric field gradients, 2 runs (16 atoms, spin-polarised): 2.4 min (240 k-points) and 3.8 min (490 k-points) on 16 vCPUs (Intel Xeon).", "r²SCAN single point (16 atoms, 240 k-points, spin-polarised): 2.1 min on 16 vCPUs (AMD EPYC).", "Together these used 2.2 vCPU-hours."]}}